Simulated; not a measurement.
{"formula": "Ca4Ni3(CN)2C", "space_group": "C2/m", "property": "orbital make-up of the electronic states", "method": {"name": "r²SCAN, with Löwdin's projections of the states", "program": "our DFT code", "known_error": "In our tests on 61 crystals, our DFT code and VASP agreed within 0.05 eV on a centre and 1 point on a share nine times in ten, but another choice of orbitals often changes a share by 10 to 60% of itself, and typically moves a centre by 0.1 eV, or by 0.3 for an early metal's d and 0.7 for a metal's p."}, "notes": ["Our DFT code projects the states on free atoms' orbitals, made orthogonal by Löwdin's method, and our own script averages over energy, so counts and shares are approximate.", "A shell's centre is the mean energy of the middle 80% of its filled states, over all its element's atoms, and its marks are the means around their 10% and 90% points. Its count includes its share of the bonds, so a formally empty shell has one too.", "What a shell has below the lowest energy that is counted, as in the 2s bands of N, O and F, is left out, so its count can be short.", "Energies are from the Fermi level, and states are counted down to −12 eV. A shell may have gaps between its marks, so its centre is a mean and needn't be a level. Weight in a distant band can pull a mark far out, and the centre too.", "Densities of states are of both spins, and are converged to about 5%, except beside narrow peaks and in dips. Those at the Fermi level are averaged over about 0.1 eV, so beside a steep edge they take in its tail.", "The rest of the states lies in shells that aren't named, such as most elements' outer s, or in no orbital, as between the atoms. Most metals' empty p shells aren't projected on, so their neighbours' counts and shares take in part of that weight.", "The empty d shell of Ca is projected on for the shares, and not for the counts.", "The d shell of Ca is wide enough to take in part of the neighbours' states, so its weight at the Fermi level can be too high."], "values": {"filled_shells": {"Ni 3d": {"electrons_per_atom": 8.7, "centre_eV": -2.53, "lower_mark_eV": -4.5, "upper_mark_eV": -1.4}, "C 2p": {"electrons_per_atom": 3.3, "centre_eV": -5.36, "lower_mark_eV": -7.7, "upper_mark_eV": -1.3}, "N 2p": {"electrons_per_atom": 4.2, "centre_eV": -6.05, "lower_mark_eV": -8.7, "upper_mark_eV": -2.1}}, "states_at_the_fermi_level_per_eV_per_atom": 0.4, "mean_states_per_eV_per_atom_in_ranges_from_the_fermi_level": {"−1.5 to 0 eV": 0.36, "−0.3 to 0 eV": 0.31, "0 to 0.3 eV": 0.59, "0 to 1.5 eV": 0.45}, "shares_at_the_fermi_level_percent": {"Ca 3d": 31, "Ni 3d": 30, "C 2p": 20, "N 2p": 9, "the rest": 10}, "states_at_the_fermi_level_per_eV_per_atom_of_its_element": {"Ca 3d": 0.37, "Ni 3d": 0.47, "C 2p": 0.32, "N 2p": 0.21}}, "structure": {"cell": {"a": 11.462, "b": 3.695, "c": 9.014, "beta": 111.34}, "sites": [["Ca", "4i", 0.1058, 0, 0.4092], ["Ca", "4i", 0.2639, 0, 0.8367], ["Ni", "2a", 0, 0, 0], ["Ni", "4i", 0.4517, 0, 0.1711], ["C", "2b", 0, 0.5, 0], ["C", "4i", 0.3865, 0, 0.3191], ["N", "4i", 0.3028, 0, 0.3826]], "relaxed_in": "r²SCAN", "starting_structure": "a calculated one, made by putting other elements into a structure from the Materials Project or the Crystallography Open Database and relaxing it with the learned potential PET-OMat"}, "ground_state": {"method": "r²SCAN", "program": "our DFT code", "energy_above_hull_meV_per_atom": 72, "magnetic_order": "none"}, "notes_on_the_results": {"notes": ["Within 1.5 eV of the Fermi level the density of states, per eV and atom and averaged over about 0.1 eV, is highest (0.88) at −1.45 eV. Within 1.5 eV of the Fermi level it is lowest (0.090) at −0.85 eV."]}, "run_times": {"this_property": ["Our DFT code, r²SCAN single point with density of states, 2 runs (12 atoms, 11×11×11 k-mesh, 19×19×19 k-mesh for the density of states): 2.2 to 2.4 min each on 16 vCPUs (AMD EPYC).", "Of these, the runs added for the analysis of the shells (methods run: r²SCAN) used 39 vCPU-minutes.", "Of these, the runs added for the analysis of the Fermi level (methods run: r²SCAN) used 35 vCPU-minutes.", "A calculation may also rest on runs that weren't added for it."]}}